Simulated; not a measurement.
{"formula": "CmAsS", "space_group": "P2_1/m", "property": "band gap", "method": {"name": "HSE06, without phonons or spin–orbit coupling", "program": "dft", "known_error": "In our tests HSE06 left no gap in two magnets that are measured to have one of about 1 eV or more."}, "notes": ["The calculation keeps the crystal's symmetry, so it could miss a gap that needs orbitals or charges to order, or atoms to pair.", "The remaining notes are on the crystal's structure and ground state.", "Nearly all the compounds of Cm from which the hull is built are copies of like elements' compounds, so a missing competing phase is likelier than usual.", "r²SCAN can choose the wrong magnetic order in a metal."], "caution": "The crystal's structure or ground state is in some doubt; see the notes after the results.", "structure": {"cell": {"a": 3.933, "b": 3.87, "c": 8.616, "beta": 90.79}, "sites": [["Cm", "2e", 0.2421, 0.25, 0.2917], ["As", "2e", 0.7097, 0.25, 0.0034], ["S", "2e", 0.2529, 0.25, 0.6267]], "relaxed_in": "r²SCAN", "starting_structure": "a guess, made by putting other elements into another crystal's structure, with its cell estimated from like compounds, by learned potentials and a fit to DFT's volumes"}, "values": {"band_gap_eV": 0.0}, "ground_state": {"method": "r²SCAN", "program": "dft", "energy_above_hull_meV_per_atom": 0, "band_gap_eV": 0.0, "band_gap_with_spin_orbit_eV": 0.0, "magnetic_order": "antiferromagnetic"}, "notes_on_the_results": {"notes": ["The valence and conduction bands overlap, by at least 0.17 eV.", "The remaining notes are on the crystal's structure and ground state.", "The crystal's relaxation began in space group P4/nmm with 6 atoms in the primitive cell, and didn't keep that symmetry.", "The ground state's bands, in r²SCAN, touch or overlap only slightly, and that functional can close a real gap."]}, "run_times": {"this_property": ["HSE06 single point with band energies (12 atoms, 72 k-points, bands at 4 k-points, spin-polarised): 8.3 min on 16 vCPUs (AMD EPYC).", "HSE06 single point with band energies (12 atoms, 72 k-points, bands at 4 k-points, spin-polarised): 5.3 min on 32 vCPUs (Intel Xeon).", "PBEsol+U single point, 3 runs (12 atoms, 12 k-points, spin-polarised): 8 to 16 s each on 4 vCPUs (Intel Xeon), summing to 33 s.", "PBEsol+U search for the lowest filling of the orbitals (12 atoms, 12 k-points, spin-polarised, light settings): 12 s on 4 vCPUs (Intel Xeon).", "Together these used 5.1 vCPU-hours."]}}